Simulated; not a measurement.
{"formula": "YNbRh2Sb2", "space_group": "Pmn2_1", "property": "effective masses", "method": {"name": "r²SCAN without spin–orbit coupling or phonons, as the bare bands' conductivity masses, averaged over each edge's carriers at 300 K", "program": "The DFT code and BoltzTraP2 26.3.1", "known_error": "We have no test on the edges of a gap that may lie between d levels, whose masses depend strongly on the functional."}, "notes": ["A carrier's mass is the harmonic mean over directions.", "The distance to the next band is the least at one k-point, among the states within 0.1 eV of the edge.", "Spin–orbit coupling on its heavy atoms can change the masses markedly.", "Values are capped at 50 mₑ. A heavier mass is only rough, and the interpolation's noise can make it far too light.", "Coordinates of k are in the reciprocal axes of the conventional cell."], "caution": "The crystal's structure or ground state is in some doubt; see the notes after the results.", "structure": {"cell": {"a": 4.476, "b": 8.972, "c": 6.337}, "sites": [["Y", "2a", 0, 0.1236, 0], ["Nb", "2a", 0, 0.6208, 0.0142], ["Rh", "2a", 0, 0.3905, 0.2737], ["Rh", "2a", 0, 0.849, 0.2341], ["Sb", "2a", 0, 0.13, 0.4957], ["Sb", "2a", 0, 0.624, 0.523]], "relaxed_in": "r²SCAN", "starting_structure": "a calculated one from the Open Quantum Materials Database"}, "values": {"electron_mass_mₑ": 0.87, "electron_masses_by_direction_mₑ": {"along c": 0.55, "along a": 0.9, "along b": 2.0}, "electron_density_of_states_mass_mₑ": 1.4, "effective_density_of_conduction_states_at_300_K_per_cm3": 4.4e+19, "conduction_bottom_at": "near k = (0.46, 0, 0)", "distance_to_the_next_conduction_band_eV": 0.0, "hole_mass_mₑ": 0.78, "hole_masses_by_direction_mₑ": {"along a": 0.41, "along c": 0.71, "along b": "over 50"}, "hole_density_of_states_mass_mₑ": 1.4, "effective_density_of_valence_states_at_300_K_per_cm3": 4.4e+19, "valence_top_at": "Γ", "distance_to_the_next_valence_band_eV": 0.1}, "ground_state": {"method": "r²SCAN", "program": "dft", "energy_above_hull_meV_per_atom": 0, "magnetic_order": "none"}, "notes_on_the_results": {"notes": ["Holes, whose edge lies at Γ: 0.41 mₑ along a, 0.71 along c and 72 along b, with a harmonic mean of 0.78. Their density-of-states mass, with all bands and valleys, is 1.45 mₑ. At the edge's own wavevector, the next band lies 0.19 eV lower. Among the states within 0.1 eV of the edge, that vertical distance falls to about 0.10 eV.", "The remaining notes are on the crystal's structure and ground state.", "Without spin–orbit coupling, a narrow gap in r²SCAN of a compound of Sb, Te, Hg or Tl can be too wide as well as too narrow."]}, "run_times": {"this_property": ["r²SCAN single point with band energies (12 atoms, 96 k-points, bands at 48 k-points): 33 s on 4 vCPUs (AMD EPYC).", "r²SCAN single point with band energies, 5 runs (12 atoms, 96 k-points): from 23 s (bands at 246 k-points) to 30 s (bands at 320 k-points) on 16 vCPUs (AMD EPYC), summing to 2.2 min.", "BoltzTraP2, band interpolation and Boltzmann transport (12 atoms, 8 bands, 688 irreducible k-points): 17 s on 4 vCPUs (Intel Xeon).", "Together these used 39 vCPU-minutes."]}}